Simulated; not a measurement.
{"formula": "LiMgGe", "space_group": "Pmmn", "property": "electric field gradients and quadrupole couplings", "method": {"name": "r²SCAN", "program": "dft", "known_error": "In our tests on 74 crystals, 83 quadrupole couplings of various elements lay typically 10% from the measured ones, and within 25% four times in five, though small ones can be far off."}, "notes": ["The gradients are for atoms at rest. Vzz is the tensor's principal value of largest size. A coupling is the size of eQVzz/h, for the isotope's tabulated quadrupole moment Q (Stone, IAEA, INDC(NDS)-0833, 2021)."], "caution": "Some of these results are doubtful; see the notes after them.", "structure": {"origin_choice": 2, "cell": {"a": 3.239, "b": 4.288, "c": 7.502}, "sites": [["Li", "2a", 0.25, 0.25, 0.0298], ["Mg", "2b", 0.25, 0.75, 0.6223], ["Ge", "2b", 0.25, 0.75, 0.2534]], "relaxed_in": "r²SCAN", "starting_structure": "a calculated one from the Alexandria database"}, "values": {"sites": {"Li": {"Vzz_1e21_V_per_m2": -0.07, "asymmetry": 0.57, "isotope": "7Li", "quadrupole_coupling_size_MHz": 0.066, "highest_NQR_line_MHz": 0.035}, "Mg": {"Vzz_1e21_V_per_m2": 0.36, "asymmetry": 0.74, "Vzz_axis": "along a", "isotope": "25Mg", "quadrupole_coupling_size_MHz": 1.71, "highest_NQR_line_MHz": 0.472}, "Ge": {"Vzz_1e21_V_per_m2": 16.5, "asymmetry": 0.47, "isotope": "73Ge", "quadrupole_coupling_size_MHz": 78.1, "highest_NQR_line_MHz": 12.8}}}, "ground_state": {"method": "r²SCAN", "program": "dft", "energy_above_hull_meV_per_atom": 29, "magnetic_order": "none"}, "notes_on_the_results": {"notes": ["At Li and Ge, a coarser mesh of k-points may change the gradient by up to a quarter, or by 0.04 × 10²¹ V/m² where it is small.", "The remaining notes are on the crystal's structure and ground state.", "Learned potentials relaxed some other structures of this formula and put them higher, and DFT didn't calculate them, so one may still be lower."]}, "run_times": {"this_property": ["r²SCAN single point with electric field gradients (6 atoms, 3,744 k-points): 7 s on 16 vCPUs (AMD EPYC).", "r²SCAN single point with electric field gradients (6 atoms, 1,680 k-points): 9 s on 4 vCPUs (AMD EPYC).", "Together these used 2.5 vCPU-minutes."]}}